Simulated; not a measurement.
{"material": "amorphous Ge₄₈Sb₉Se₃₁S₁₂", "family": "selector and phase-change alloys", "design": {"base": "Ge", "second": "Se", "second_percent": 31, "third": "S", "third_percent": 12, "fourth": "Sb", "fourth_percent": 9}, "nominal_atomic_percent": {"Ge": 48.0, "S": 12.0, "Sb": 9.0, "Se": 31.0}, "method": "One cell of this glass, which learned potentials quenched from the melt and DFT then relaxed. One cell's values scatter about the glass's. The melts were cooled under a load, which was chosen to bring six trial glasses near their measured densities. So fast a quench leaves more disorder than a real glass has, and the composition may really crystallise or unmix. VASP then calculated the cells in r²SCAN+rVV10 at one k-point, without spin. A cell counts as relaxed if no force is over 0.15 eV/Å. A learned potential proposes how the ions follow a strain or a field, and directions in which it slides are pinned. That can leave one cell's modulus a fifth too high. The moduli are Voigt's averages, an upper bound. Neighbours are counted within 0.4 Å of the sum of their covalent radii but not across four-membered rings, and their means are over the atoms. The mean bond length averages each kind of bond's median. The formation energy is from the elements' crystals and molecules, whose runs had their own cutoff and k-meshes, with no correction. The electrons' responses are plain r²SCAN's. The spectrum is of independent electrons on a finer mesh, with the empty bands raised by HSE06's shift. Tauc's line is fitted where α is 100,000 to 400,000 per cm. The index is at 1550 nm, from that spectrum alone. The index leaves out the defects' absorption, below the Tauc gap or under 0.25 eV in r²SCAN. A nearly gapless cell's index can be a fifth from the others'.", "check_against_measurements": {"summary": "Against measurements on chalcogenide films and glasses, this method's mean error, and its root-mean-square error in a change, were: density 3% low and 4% (32 cases, and 1 with no value); Young's modulus 14% low and 20% (32 cases); index 7% high and 11% (18 cases); dielectric constant κ 4% high and 24% (8 cases, and 2 with no value); Tauc gap 22% low and 29% (27 cases). Over amorphous materials of all sorts, they were 1% high and 2% for 50 bond lengths, and 1% high and 13% for 53 coordination numbers. Between like materials the Tauc gap did no better than predicting no change. There were too few cases to judge dielectric constant κ. No formation energy or thermal conductivity was compared.", "properties": {"density": {"bar": "met", "least_change_taken_as_resolved": "10%"}, "Young's modulus": {"bar": "missed, with an error in a change of 20%, against a bar of 13% and 44% for predicting no change", "least_change_taken_as_resolved": "22%"}, "refractive index": {"bar": "missed, with an error in a change of 11%, against a bar of 3.5% and 22% for predicting no change", "least_change_taken_as_resolved": "13%"}, "mean bond length": {"bar": "missed, with an error in a change of 2.7% among films, against a bar of 2% and 22% for predicting no change", "least_change_taken_as_resolved": "4%"}, "mean coordination number": {"bar": "missed, with an error in a change of 13% (15% among films), against a bar of 10% and 69% for predicting no change", "least_change_taken_as_resolved": "17%"}}, "failed": {"Tauc gap, between like materials": "an error in a change of 29%, against a bar of 9% and 24% for predicting no change"}}, "atoms_in_the_cell": {"Ge": 49, "S": 12, "Sb": 10, "Se": 32}, "density_g_per_cm3": 4.805, "youngs_modulus_gpa": 35.268, "mean_coordination": 3.126, "mean_bond_length_angstrom": 2.512, "formation_energy_ev_per_atom": -0.073, "refractive_index": 4.268, "tauc_gap_ev": 0.519, "bulk_modulus_gpa": 24.674, "shear_modulus_gpa": 13.976, "hse06_gap_between_levels_at_gamma_ev": 0.654, "failures": ["It gave no response to a field. Its ε∞ was very uneven or far too large, as a level in the gap can make it, and is left out."], "structure_from_the_learned_potential": {"cubic_cell_side_angstrom": 13.832, "positions_angstrom": {"Ge": [[9.613, 6.181, 0.258], [0.483, 7.591, 4.761], [6.101, 3.346, 4.739], [10.559, 12.959, 7.963], [8.177, 4.744, 4.213], [9.224, 4.758, 6.485], [12.037, 8.874, 9.778], [0.341, 2.664, 10.797], [9.644, 11.515, 3.188], [5.263, 9.561, 12.723], [12.017, 6.388, 9.771], [3.933, 5.174, 9.031], [7.926, 13.125, 2.16], [4.894, 7.289, 10.019], [7.759, 5.25, 8.413], [10.245, 3.443, 3.237], [4.328, 12.726, 1.889], [9.123, 11.386, 11.651], [1.878, 12.907, 9.858], [12.805, 4.474, 5.969], [13.646, 5.452, 8.127], [1.829, 10.156, 13.274], [5.884, 3.742, 8.894], [11.825, 0.314, 1.945], [1.907, 2.448, 7.245], [1.227, 7.123, 7.02], [12.572, 9.289, 4.861], [7.97, 7.656, 12.716], [6.861, 12.912, 8.765], [3.798, 5.109, 0.178], [7.015, 12.067, 5.162], [4.946, 2.651, 2.503], [3.159, 9.057, 10.151], [3.371, 1.816, 13.497], [9.555, 5.719, 10.142], [1.636, 4.069, 9.139], [13.807, 11.166, 0.996], [0.806, 0.686, 13.472], [1.485, 13.183, 4.225], [4.567, 11.018, 10.792], [13.501, 1.175, 4.632], [11.952, 1.247, 8.02], [12.486, 6.043, 4.074], [12.553, 9.494, 2.334], [5.928, 2.196, 6.994], [2.153, 9.268, 7.883], [11.745, 7.348, 13.108], [3.526, 6.284, 6.829], [3.537, 9.979, 4.655]], "S": [[5.695, 11.903, 6.976], [5.909, 4.597, 1.325], [4.067, 3.627, 12.186], [1.609, 8.527, 11.742], [5.627, 7.218, 12.27], [12.998, 6.003, 11.742], [1.584, 12.289, 2.103], [10.467, 6.601, 6.931], [0.342, 0.388, 11.091], [8.747, 7.881, 10.542], [8.715, 2.111, 9.736], [13.544, 1.617, 2.304]], "Sb": [[8.332, 0.926, 7.481], [5.107, 6.542, 2.75], [10.916, 2.623, 5.84], [3.811, 0.555, 6.938], [12.616, 11.117, 6.932], [5.657, 0.081, 11.041], [7.005, 7.875, 8.421], [10.444, 7.664, 4.673], [10.115, 1.117, 11.566], [6.554, 2.82, 11.269]], "Se": [[0.09, 10.243, 9.097], [4.673, 8.362, 6.593], [3.473, 1.001, 9.634], [2.262, 8.285, 3.391], [7.465, 9.873, 13.596], [7.724, 10.925, 9.647], [3.731, 0.322, 3.928], [2.823, 12.113, 12.25], [7.451, 6.984, 3.667], [10.597, 9.826, 8.145], [2.717, 3.248, 1.678], [11.982, 4.72, 2.16], [11.969, 2.906, 9.784], [1.012, 3.321, 5.118], [3.778, 9.527, 0.762], [4.195, 4.974, 4.75], [5.594, 1.099, 0.755], [12.273, 12.871, 13.797], [10.238, 9.627, 1.778], [11.759, 9.552, 12.033], [0.365, 0.57, 7.614], [0.053, 3.042, 13.107], [8.964, 10.716, 5.384], [9.47, 4.564, 12.226], [11.035, 12.806, 10.36], [1.77, 11.377, 5.86], [7.701, 0.402, 4.46], [6.195, 11.292, 3.032], [9.855, 1.647, 1.596], [11.738, 12.629, 3.779], [13.414, 7.656, 1.02], [8.082, 13.508, 12.528]]}}, "structure_relaxed_by_dft": {"cubic_cell_side_angstrom": 13.851, "positions_angstrom": {"Ge": [[9.656, 6.117, 0.239], [0.387, 7.679, 4.853], [6.079, 3.79, 4.734], [10.632, 12.933, 7.82], [7.989, 5.362, 3.81], [8.969, 4.983, 6.218], [12.14, 8.833, 9.871], [0.384, 2.668, 10.847], [9.569, 11.413, 3.079], [5.326, 9.56, 12.77], [12.039, 6.344, 9.792], [3.923, 5.084, 9.053], [7.928, 13.186, 2.122], [4.873, 7.14, 10.172], [7.735, 5.241, 8.346], [10.173, 3.477, 3.073], [4.225, 13.041, 1.863], [9.228, 11.383, 11.595], [1.881, 12.947, 9.722], [12.685, 4.512, 6.024], [13.647, 5.434, 8.138], [1.84, 10.08, 13.34], [5.9, 3.659, 8.783], [11.91, 0.128, 1.899], [1.888, 2.448, 7.169], [1.151, 7.201, 7.119], [12.435, 9.388, 4.822], [8.107, 7.704, 12.76], [6.953, 12.951, 8.781], [3.95, 5.221, 0.029], [6.992, 12.114, 5.105], [5.244, 3.108, 2.385], [3.124, 8.879, 10.309], [3.495, 1.895, 13.625], [9.565, 5.712, 10.081], [1.613, 4.021, 9.097], [0.047, 11.082, 1.062], [1.051, 0.614, 13.52], [1.478, 13.147, 4.361], [4.554, 10.888, 10.774], [13.358, 1.034, 4.672], [11.937, 1.322, 7.921], [12.546, 6.004, 4.031], [12.551, 9.41, 2.282], [6.034, 2.198, 6.761], [2.099, 9.319, 8.102], [11.83, 7.216, 13.186], [3.418, 6.301, 6.937], [3.756, 10.057, 4.95]], "S": [[5.727, 11.979, 6.977], [6.074, 4.833, 1.117], [4.083, 3.556, 12.11], [1.588, 8.378, 11.907], [5.794, 7.209, 12.374], [12.993, 5.846, 11.763], [1.66, 11.904, 2.411], [10.345, 6.704, 6.779], [0.51, 0.416, 11.151], [8.784, 7.876, 10.524], [8.785, 2.138, 9.803], [13.635, 1.393, 2.371]], "Sb": [[8.464, 0.956, 7.536], [4.5, 6.726, 2.828], [10.672, 2.793, 5.837], [3.85, 0.582, 6.856], [12.752, 11.127, 7.086], [5.747, 0.043, 11.083], [6.95, 7.865, 8.588], [10.401, 7.578, 4.458], [10.228, 1.071, 11.531], [6.55, 2.821, 11.238]], "Se": [[0.118, 10.357, 9.459], [4.612, 8.365, 6.833], [3.567, 0.947, 9.543], [2.33, 8.439, 3.614], [7.553, 9.893, 13.627], [7.861, 10.934, 9.582], [3.533, 0.547, 3.842], [2.807, 11.982, 12.192], [6.658, 7.571, 3.842], [10.78, 9.684, 8.108], [2.908, 3.45, 1.707], [12.233, 4.468, 2.226], [12.008, 2.837, 9.889], [0.798, 3.244, 5.118], [3.856, 9.564, 0.802], [3.874, 4.975, 4.828], [5.759, 1.268, 0.909], [12.461, 12.757, 13.75], [10.257, 9.583, 1.605], [11.701, 9.426, 12.146], [0.392, 0.576, 7.653], [0.242, 2.981, 13.182], [8.805, 10.563, 5.253], [9.415, 4.577, 12.2], [11.098, 12.816, 10.249], [1.961, 11.383, 6.095], [7.802, 0.383, 4.46], [5.972, 11.459, 3.018], [9.979, 1.469, 1.549], [11.673, 12.467, 3.742], [13.522, 7.563, 1.047], [8.105, 13.469, 12.52]]}}, "run_times": ["melt and quench on a learned NEP in LAMMPS, and an anneal on PET-MAD-S 1.6, 6 runs (97 to 103 atoms): 717 to 793 s each on 4 vCPUs (Intel Xeon).", "r²SCAN+rVV10 relaxation in VASP, 6 runs (97 to 103 atoms): 417 to 1,137 s each on 16 vCPUs (AMD EPYC, Intel Xeon).", "r²SCAN response to a field in VASP, 4 runs (97 to 103 atoms): 1,832 to 4,209 s each on 16 vCPUs (AMD EPYC).", "r²SCAN+rVV10 force constants in VASP, 4 runs (97 to 103 atoms): 702 to 1,329 s each on 16 vCPUs (AMD EPYC).", "r²SCAN+rVV10 elastic constants in VASP, 6 runs (97 to 103 atoms): 828 to 1,636 s each on 16 vCPUs (AMD EPYC, Intel Xeon).", "HSE06 levels in VASP, 4 runs (97 to 103 atoms): 142 to 299 s each on 16 vCPUs (AMD EPYC).", "r²SCAN optical spectrum in VASP, 4 runs (97 to 103 atoms): 614 to 809 s each on 16 vCPUs (AMD EPYC)."]}